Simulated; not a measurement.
{"material": "amorphous Ta₀.₆Zr₀.₄O₂.₃ on 4H-SiC", "family": "amorphous insulators on GaN and silicon carbide", "design": {"channel": "4H-SiC", "host": "Ta", "guest": "Zr", "share": 0.4, "nitrogen": 0}, "what": "band alignment of amorphous Ta₀.₆Zr₀.₄O₂.₃ on 4H-SiC(0001)", "method": "The line-up is the mean of 10 stacks in r²SCAN, and the insulator's edges are the median of 6 vibrating cells in dielectric-dependent PBE0. All were quenched with the learned potential PET-MAD. The channel's edges are HSE06's, with spin–orbit coupling. The code is our DFT code, but for the channel's lattice and spin–orbit shift and the permittivity, which are VASP's. The interfaces are abrupt, with no interlayer. A stack has a gap if r²SCAN gives it over 0.3 eV at its one k-point. The others are averaged in, and the barriers are unsound if they are the majority. The optical permittivity is from r²SCAN in VASP.", "check_against_measurements": {"summary": "Barriers for holes were compared with 18 photoemission values from three groups, mostly of simple oxides on GaN. A change of insulator within one group's values was 0.63 eV off, against 1.03 eV for predicting no change, but among the metal oxides alone it was hardly better than predicting no change. Barriers for electrons failed the same check (1.6 eV off, no better than no change), and oxynitrides, the interface's own dipole and the other properties are unchecked.", "properties": {"barrier for holes": {"bar": "missed, with an error in a change of 0.63 eV, where 0.5 was allowed and predicting no change gives 1.03", "least_change_taken_as_resolved": "0.65 eV"}}, "failed": {"barrier for electrons": "an error in a change of 1.63 eV, against a bar of 0.50 and 1.60 for predicting no change"}}, "known_limit": "Against 12 measured cases on GaN and SiC, ten of this method's conduction edges were within about 0.8 eV, as often high as low. MgO's was about 3 eV too low, and that of an oxide of Al and Ti 1.5 eV too high. So a change in the barrier for electrons between insulators was no better than predicting none.", "caveats": ["By our own rule, a cell is partly crystallised if its cations' strongest Bragg peak is over half a perfect crystal's. Glassy ones have 0.15 to 0.4 of it, and some lie between.", "The hybrid's gaps of these glasses can miss those of real films by about 2 eV either way. Silica's is 9.9 eV against a measured 8.9 (Afanas'ev and Stesmans, 2000), and MgO's barriers on GaN are 2.3 eV for holes and 0.1 for electrons, against a measured 1.2 and 2.8 (Supardan and colleagues, 2019)."], "percent_of_stacks_with_a_gap": 100.0, "channel_gap_ev": 3.137, "values": {"electron_barrier_ev": 0.312, "hole_barrier_ev": 2.037, "insulator_gap_ev": 5.486, "density_g_cm3": 6.409, "optical_permittivity": 4.076}, "standard_errors_of_sampling": {"electron_barrier_ev": 0.117, "hole_barrier_ev": 0.122, "insulator_gap_ev": 0.084, "density_g_cm3": 0.093, "optical_permittivity": 0.069}, "partly_crystallised_but_counted_with_the_rest": {"stacks": "1 of 10", "cells_of_the_glass": "0 of 6"}, "definitions": "The barrier for holes is the channel's valence edge less the insulator's, and that for electrons is the insulator's conduction edge less the channel's. By our own rule, the glass's valence edge passes over one filled level for every 20 anions, which in oxides usually puts it 0.2 to 0.7 eV under the highest, and with nitrogen can put it further. Its conduction edge passes over up to as many empty levels that are spread over fewer than ten atoms.", "run_times": ["r²SCAN and HSE06 on the channel's crystal in our DFT code (8 atoms): 8 s on 16 vCPUs (Intel Xeon).", "melt, quench and vibrations of the glass with PET-MAD, 6 runs (99 atoms): 1,758 to 2,033 s each on 4 vCPUs (AMD EPYC).", "r²SCAN relaxation of the glass in our DFT code, 6 runs (99 atoms): 160 to 727 s each on 16 vCPUs (AMD EPYC, Intel Xeon).", "levels of the glass in our DFT code, once with HSE06 and twice with dielectric-dependent PBE0, 6 runs (99 atoms): 276 to 419 s each on 16 vCPUs (AMD EPYC, Intel Xeon).", "melt and quench of the insulator on the channel with PET-MAD, 10 runs (279 atoms): 811 to 1,523 s each on 16 vCPUs (AMD EPYC).", "r²SCAN relaxation of the stack in our DFT code, 10 runs (375 atoms): 249 to 514 s each on 16 vCPUs (Intel Xeon)."]}